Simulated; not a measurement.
{"formula": "WPt12Cu3", "space_group": "P4/mmm", "property": "Bader charges", "method": {"name": "r²SCAN, with Bader's analysis of the density", "program": "our DFT code", "known_error": "In our tests on over 100 crystals, our DFT code's and VASP's mean charges of an element differed by 0.01 e in the median, and by about 0.3 e at most, in perchlorates, where our DFT code's match a calculation with all the electrons."}, "notes": ["Sites are numbered by element in the order of the structure's list, and are given only where an element's atoms differ by 0.05 e or more.", "A Bader charge is not an oxidation state: in a salt it's usually smaller, and in an alloy it also counts how the atoms share the space.", "Our own script averages the atoms' charges, and gives any maximum of the density on a bond between two like atoms of a non-metal or metalloid to those atoms.", "Electrons between the atoms, as in an electride, count as an atom's unless the density has a maximum there.", "The values leave out spin–orbit coupling."], "values": {"mean_charges_e": {"W": 1.46, "Pt": -0.24, "Cu": 0.48}, "charges_of_unlike_sites_e": {"Pt1": -0.41, "Pt2": -0.17, "Pt3": -0.19, "Pt4": -0.32, "Pt5": -0.17, "Cu1": 0.52, "Cu2": 0.47}, "mean_basin_volumes_Å3": {"W": 12.2, "Pt": 16.0, "Cu": 10.1}}, "structure": {"cell": {"a": 3.899, "c": 15.41}, "sites": [["W", "1a", 0, 0, 0], ["Pt", "1c", 0.5, 0.5, 0], ["Pt", "1d", 0.5, 0.5, 0.5], ["Pt", "2h", 0.5, 0.5, 0.2515], ["Pt", "4i", 0, 0.5, 0.1249], ["Pt", "4i", 0, 0.5, 0.376], ["Cu", "1b", 0, 0, 0.5], ["Cu", "2g", 0, 0, 0.2543]], "relaxed_in": "r²SCAN", "starting_structure": "a calculated one from the Alexandria database"}, "ground_state": {"method": "r²SCAN", "program": "our DFT code", "energy_above_hull_meV_per_atom": 29, "magnetic_order": "none"}, "run_times": {"this_property": ["Our DFT code, r²SCAN single point with Bader charges (16 atoms, 864 k-points): 29 s on 16 vCPUs (Intel Xeon)."]}}